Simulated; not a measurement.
{"formula": "PdPtAu4", "space_group": "Amm2", "property": "plasma frequency and Fermi velocity", "method": {"name": "r²SCAN", "program": "The DFT code and BoltzTraP2 26.3.1", "known_error": "In our tests on 28 metals, its plasma frequencies missed the measured ones by 13% in the median and were mostly too high, most of all in the magnets Fe and FeSn, at 1.7 and 2.6 times the measured."}, "notes": ["BoltzTraP2 interpolated the bands from 375 irreducible k-points. The sums over the Fermi surface are at 300 K, without spin–orbit coupling. The plasma frequency is Drude's, unscreened. All electrons are taken to have one mean free path λ, which isn't calculated. Correlations that make electrons heavier are left out."], "values": {"plasma_frequency_eV": 6.35, "rms_fermi_velocity_1e5_m_per_s": 9.06, "resistivity_times_mean_free_path_1e-16_ohm_m2": 11.3, "lowest_plasma_frequency_eV": 5.95, "highest_plasma_frequency_eV": 6.77, "resistivity_times_mean_free_path_along_best_axis_1e-16_ohm_m2": 9.06, "resistivity_times_mean_free_path_along_worst_axis_1e-16_ohm_m2": 13.2}, "structure": {"cell": {"a": 4.807, "b": 2.854, "c": 14.608}, "sites": [["Pd", "2a", 0, 0, 0], ["Pt", "2b", 0.5, 0, 0.2206], ["Au", "2a", 0, 0, 0.3346], ["Au", "2a", 0, 0, 0.6663], ["Au", "2b", 0.5, 0, 0.5548], ["Au", "2b", 0.5, 0, 0.8874]], "relaxed_in": "r²SCAN", "starting_structure": "a calculated one from the Alexandria database"}, "ground_state": {"method": "r²SCAN", "program": "dft", "energy_above_hull_meV_per_atom": 52, "magnetic_order": "none"}, "notes_on_the_results": {"notes": ["The plasma frequency is 6.77 eV along b, 6.30 along c and 5.95 along a, with a root mean square of 6.35. On their own k-mesh, these sums have 0.31 states per eV and atom at the Fermi level.", "The resistivity times λ is 9.06 × 10⁻¹⁶ Ω m² along b, 12.5 along c and 13.2 along a, with a harmonic mean of 11.3."]}, "run_times": {"this_property": ["r²SCAN single point with band energies (6 atoms, 450 k-points, bands at 156 k-points): 25 s on 4 vCPUs (AMD EPYC).", "r²SCAN single point with band energies, 2 runs (6 atoms, 450 k-points): 15 s (bands at 375 k-points) and 17 s (bands at 320 k-points) on 16 vCPUs (AMD EPYC).", "BoltzTraP2, band interpolation and Boltzmann transport, 2 runs (6 atoms, 8 bands): 15 s (375 irreducible k-points) and 21 s (156 irreducible k-points) on 4 vCPUs (AMD EPYC).", "Together these used 13 vCPU-minutes."]}}